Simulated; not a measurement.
{"formula": "PbTiO3", "space_group": "P4mm", "property": "point defect", "of": {"defect": "N on O's site", "site": ["O", "2c", 0.5, 0, 0.3486]}, "method": {"name": "HSE06 supercell at one k-point, with the atoms relaxed from where r²SCAN left them after a search in PBEsol, and corrected for its size, with r²SCAN's changes of energy in a larger supercell of 125 atoms", "program": "VASP 6.6.1, with our DFT code for the band gap and the permittivities, and pydefect 0.10.1 for the correction", "known_error": "Only two deep acceptors' levels were checked, which were 0.06 and 0.13 eV deeper than measured; those tests had no larger supercell and no relaxation in the hybrid."}, "notes": ["Only the nearest neighbours are listed, so longer bonds may be left out. An element's sites are numbered in the order in which the structure lists them.", "In such a compound of Pb and Ti, HSE06's gap may be too wide as well as too narrow, and the levels' depths err with it.", "The remaining notes are on the crystal's structure and ground state.", "The gap in r²SCAN is typically 20 to 30% too narrow, by our tests."], "caution": "Some of these results are doubtful; see the notes after them.", "values": {"host_band_gap_eV": 3.12, "stable_charges": null, "transition_levels": [{"charges": "+3/+2", "above_valence_band_eV": 0.34, "below_conduction_band_eV": 2.78}, {"charges": "+2/-1", "above_valence_band_eV": null, "below_conduction_band_eV": null}]}, "structure": {"cell": {"a": 3.842, "c": 4.486}, "sites": [["Pb", "1a", 0, 0, 0], ["Ti", "1b", 0.5, 0.5, 0.4515], ["O", "1b", 0.5, 0.5, 0.8397], ["O", "2c", 0.5, 0, 0.3486]], "relaxed_in": "r²SCAN", "starting_structure": "a measured one from the Crystallography Open Database"}, "ground_state": {"method": "r²SCAN", "program": "our DFT code", "energy_above_hull_meV_per_atom": 0, "magnetic_order": "none"}, "notes_on_the_results": {"notes": ["Charges from +3 to −1 were calculated, in a supercell of 60 atoms whose images lie 9.7 Å apart. There, at one mean-value k-point, away from Γ, VASP relaxed 43 defect structures with PBEsol, and then, with r²SCAN, the best at each charge that the defect held. A relaxation stops, often at its first step in the second functional, once it is predicted to gain under 4 meV more in the first or 8 meV in the second, and that gain is counted. One that runs out of steps may have up to 50 meV left. The size correction (after Kumagai and Oba) uses a static permittivity of 17 to 52 by axis. Each of two sites of O had its own search through the charges. The numbers here are for the site O2, on which the defect costs least in r²SCAN, to within 0.05 eV, at a charge of +2.", "VASP then relaxed the perfect cell and six of the defect's structures in HSE06, on the same lattice. The perfect cell's atoms moved by up to 0.03 Å, which gained 0.11 eV, and the defect's structures were given the same moves beforehand. The valence-band top is the perfect cell's highest level, moved by r²SCAN's step from its k-point to the true top. The gap of 3.12 eV is HSE06's by our DFT code on r²SCAN's structure, plus the 0.06 eV by which relaxing widened it at the cell's k-point. These values leave out spin–orbit coupling, which narrows the ground state's gap by 0.02 eV.", "The study in r²SCAN has these doubts. The closed shell at a charge of +1 came out unstable beside a stable open one, from whose structure it wasn't started. So a lower form or spin of it may have been missed, and its energy and levels aren't settled. The hybrid started only from its structures, so a level beside a charge of +1 isn't settled here either.", "With r²SCAN, VASP also relaxed the states that are stable or nearly so in a larger supercell, of 125 atoms whose images lie 12.4 Å apart, and corrected them likewise. That changed their energies by −0.27 eV at +3, −0.17 eV at +2, −0.07 eV at +1, +0.01 eV at 0 and +0.01 eV at −1. HSE06 wasn't run in that cell, and its energies at those charges are given the same changes.", "As the Fermi level rises through the gap, the defect's charge seems to go from +3 to +2, then −1. (+3/+2) lies 0.34 eV above the valence-band top and 2.78 eV below the conduction-band bottom. (+2/−1) isn't settled, and came out 0.83 eV above the valence-band top and 2.29 eV below the conduction-band bottom. It takes more than one electron at once (negative U), and there the charge +1 lies 0.49 eV higher and 0 lies 0.23 eV higher.", "Counting from the valence-band top, the study from r²SCAN's energies, in HSE06's gap of 3.06 eV on r²SCAN's structure, has (+3/+2) at 0.33 eV; (+2/−1) at 0.71 eV. Not all of that study's levels are settled.", "At a charge of −1, it has 2 Ti at 1.93 Å, where O had 2 Ti at 1.98 Å. At a charge of +2, with one unpaired electron and 79% of the atoms' spin on one N and one O, it has 1 O at 1.33 Å and 2 Ti at 2.09 Å, where O had 2 Ti at 1.98 Å, and one O atom has moved 1.5 Å towards the defect's site. At a charge of +3, it has 1 O at 1.24 Å and 2 Ti at 2.15 Å, where O had 2 Ti at 1.98 Å, and one O atom has moved 1.5 Å towards the defect's site.", "The defect's own relaxation in HSE06 gained 0.04 eV at +3, 0.02 eV at +2, 0.01 eV at +1, 0.02 eV at 0 and 0.01 eV at −1.", "The following capture's numbers are only for information, and aren't settled, since one of its two states isn't counted as stable. At a charge of 0 the defect can capture an electron from the conduction-band bottom, which frees 2.53 eV. The atoms then move, by 2.6 amu^½ Å in mass-weighted distance, and give 0.96 eV to phonons, so the emission peaks at 1.56 eV. Of that relaxation, 0.30 eV is the correction for the cell's size, mostly for the ions' polarisation beyond it. The motion and its forces are only those within the cell. By the forces that set off that motion, the phonons' mean energy is 56 meV, and so the Huang–Rhys factor is 17. That makes the band 0.55 eV wide at half its height in the cold, and 0.61 eV at 300 K. The two states' parabolas cross 0.64 eV up, which is the classical barrier to capture without light. Any error in HSE06's gap passes into these energies. This capture is at the level (0/−1), 0.60 eV above the valence-band top and 2.53 eV below the conduction-band bottom. That isn't among the levels above, since the state at a charge of 0 misses being stable by 0.23 eV where it comes nearest. In that state, with one unpaired electron and 61% of the atoms' spin on one N, it has 2 Ti at 2.03 Å, where O had 2 Ti at 1.98 Å.", "The levels on the other site are only for information, and are from r²SCAN's energies in the first supercell, counted from HSE06's valence-band top. On O1 it costs 0.03 eV more in mid-gap, and has (+3/+2) at 0.44 eV; (+2/−1) at 0.66 eV.", "The remaining notes are on the crystal's structure and ground state.", "Its cell's c ends 8% longer than in the measured structure from which it began, which is beyond the usual error."]}, "run_times": {"this_property": ["Our DFT code, r²SCAN single point, 2 runs (5 atoms): 3 s (150 k-points) and 5 s (588 k-points) on 4 vCPUs (AMD EPYC).", "Our DFT code, HSE06 single point with band energies (5 atoms, 180 k-points, bands at 2 k-points): 19 s on 16 vCPUs (AMD EPYC).", "Our DFT code, r²SCAN single point with band energies (5 atoms, 256 k-points, bands at 4 k-points): 7 s on 4 vCPUs (Intel Xeon).", "Our DFT code, r²SCAN DFPT Γ-point phonons, permittivity and Born charges with their ground state (5 atoms, 150 k-points, further k-points of its own for the field's response): 19 s on 4 vCPUs (Intel Xeon 6975P-C).", "pydefect, finite-size charge corrections, 67 runs: 1 to 4 s each on 4 vCPUs, summing to 2.4 min.", "Its runs, timed or not, include those on the perfect crystal, and the semilocal search for the defect's structures."]}}